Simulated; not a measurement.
{"formula": "Cs2ThU3O12", "space_group": "R-3m", "property": "relaxed structure and formation energy", "method": {"name": "r²SCAN", "program": "dft", "known_error": "On compounds of Pa to Cm in our tests, with or without rVV10, it missed over 50 measured formation enthalpies by 0.07 to 0.08 eV per atom and 147 volumes by 2.2% on average. Its competing phases and elements may have used any of our builds. Put on one zero, their energies agreed within 0.13 meV per atom in nine of ten, but about one magnetic run in fifty ended in another state."}, "notes": ["A learned potential took the relaxation's first steps, and DFT finished it. No distortion of lower symmetry was looked for, except any that an order of spins or orbitals brings, so the crystal may be unstable against one.", "The values with spin–orbit coupling rest on a further run, with no atom moved. All the others leave it out. With Pa to Cm we haven't tested the coupling's effect on the formation energy against measurement, and it can differ much between functionals and between programs.", "The hull is built from a list of measured and predicted phases of these elements, in the same method. Most of those were relaxed by a learned potential and then loosely by DFT, which in a few left the potential's cell as it was.", "In our tests the cohesive energies of Th to Cm missed by up to 1 eV per atom.", "A label such as O1 counts that element's sites, in the structure's order.", "The formation energy is relative to bcc Cs, fcc Th, α-U and O₂ molecules.", "Our list of phases has no other structure of this formula, so none was compared.", "Thorium and uranium have no stable isotopes, so this crystal is radioactive.", "Where empty 5f levels set the gap, that in r²SCAN can be far narrower than a hybrid functional's, and we haven't tested it against measurement.", "With spin–orbit coupling a gap in r²SCAN is usually too narrow, so it needn't be nearer the real one than the gap without."], "values": {"formation_energy_eV_per_atom": -3.256, "energy_above_hull_meV_per_atom": 30, "cohesive_energy_eV_per_atom": 6.47, "band_gap_eV": 2.26, "gap_is_direct": true, "least_direct_gap_eV": 2.26, "density_g_per_cm3": 6.44, "volume_Å3_per_atom": 20.12, "magnetic_order": "none", "formation_energy_with_spin_orbit_eV_per_atom": -3.298, "band_gap_with_spin_orbit_eV": 1.88, "least_direct_gap_with_spin_orbit_eV": 1.88, "dimensions_of_bonding": 3, "is_polar": false, "nearest_neighbours_Å": {"U–O": 2.01, "Th–O": 2.31, "Cs–O": 3.5}, "neighbours": {"Cs": "15 O at 3.50 to 4.05 Å [3 more O at 4.27 Å]", "Th": "6 O at 2.31 Å [ThO₆ octahedron]", "U": "6 O (2 at 2.01 and 4 at 2.11 Å) [UO₆ octahedron]", "O1": "2 U at 2.11 Å (143° apart) and 2 Cs at 3.51 and 3.87 Å", "O2": "1 U at 2.01 Å, 1 Th at 2.31 Å and 3 Cs (1 at 3.50 and 2 at 4.05 Å)"}, "shortest_distances_of_other_pairs_Å": {"Th–U": 3.99}, "lowest_mixture_of_other_formulas": [{"formula": "Cs4U5O17", "space_group": "Pbcn", "share_of_atoms": 0.722, "formation_energy_eV_per_atom": -3.082}, {"formula": "ThO2", "space_group": "Fm-3m", "share_of_atoms": 0.167, "formation_energy_eV_per_atom": -4.194, "structure_is_from": "the Materials Project"}, {"formula": "UO3", "space_group": "I4/mmm", "share_of_atoms": 0.111, "formation_energy_eV_per_atom": -3.24, "structure_is_from": "our own calculations"}], "energy_above_that_mixture_meV_per_atom": 30}, "structure": {"cell": {"a": 8.032, "c": 19.448}, "sites": [["Cs", "6c", 0, 0, 0.3817], ["Th", "3a", 0, 0, 0], ["U", "9d", 0.5, 0, 0.5], ["O", "18h", 0.1262, 0.8738, 0.1815], ["O", "18h", 0.1383, 0.8617, 0.9345]], "relaxed_in": "r²SCAN", "before_relaxation": {"source": "a calculated one from the Alexandria database", "space_group": "R-3m", "cell": {"a": 8.075, "c": 19.618}, "sites": [["Cs", "6c", 0, 0, 0.3784], ["Th", "3a", 0, 0, 0], ["U", "9d", 0.5, 0, 0.5], ["O", "18h", 0.1257, 0.8743, 0.1819], ["O", "18h", 0.1377, 0.8623, 0.9345]]}}, "notes_on_the_results": {"notes": ["Through its 6 O, Th shares corners with 6 U. Through its 6 O, U shares corners with 2 Th and 4 U (U–O–U 143°). That count leaves out Cs.", "No moments survive from a start with parallel spins.", "The band gap is direct, at the zone-boundary point k = (0, 0, 1.5). Here k is in the reciprocal axes of the conventional cell."]}, "run_times": {"relaxation_and_ground_state": ["The learned potential PET-OMat, first guess at the structure, which DFT may not use (18 atoms): 9 s on 4 vCPUs (AMD EPYC).", "r²SCAN single point, 3 runs (18 atoms): from 8 s (16 k-points) to 34 s (5×5×5 k-mesh) on 4 vCPUs (Intel Xeon), summing to 73 s.", "r²SCAN relaxation (18 atoms, 3×3×3 k-mesh, 7 steps): 83 s on 4 vCPUs (Intel Xeon).", "r²SCAN single point with band energies (18 atoms, 3×3×3 k-mesh, bands at 43 k-points): 9 s on 16 vCPUs (AMD EPYC).", "r²SCAN single point with band energies, 2 runs (18 atoms, 3×3×3 k-mesh): 24 s (bands at 12 k-points) and 30 s (bands at 21 k-points) on 4 vCPUs (Intel Xeon).", "r²SCAN+SOC single point with band energies, 2 runs (18 atoms, 16 k-points): 7 s (bands at 8 k-points) and 31 s (with a search for the band edges over many further k-points) on 16 vCPUs (AMD EPYC).", "Together these used 27 vCPU-minutes."]}}